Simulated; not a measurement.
{"formula": "EuHgPb", "space_group": "P6_3mc", "property": "altermagnetism and spin splitting", "method": {"name": "r²SCAN", "program": "dft", "known_error": "Its classing of a given order agreed with a second analysis for all 137 antiferromagnets in our tests, so it is as sure as the calculated order and structure."}, "notes": ["The values leave out spin–orbit coupling.", "The remaining notes are on the crystal's structure and ground state.", "r²SCAN puts Eu's filled 4f levels too high, which narrows the gap of a compound of divalent Eu or closes it, and its volume can be 5% too small.", "r²SCAN can choose the wrong magnetic order in a metal."], "caution": "The crystal's structure or ground state is in some doubt; see the notes after the results.", "values": {"is_altermagnet": false, "largest_spin_moment_within_a_sphere_μB": 6.92, "best_other_order_less_best_altermagnet_meV_per_magnetic_atom": -16}, "structure": {"cell": {"a": 5.019, "c": 8.026}, "sites": [["Eu", "2a", 0, 0, 0], ["Hg", "2b", "1/3", "2/3", 0.1895], ["Pb", "2b", "1/3", "2/3", 0.7851]], "relaxed_in": "r²SCAN", "starting_structure": "a calculated one from the Materials Project"}, "ground_state": {"method": "r²SCAN", "program": "dft", "energy_above_hull_meV_per_atom": 0, "magnetic_order": "antiferromagnetic", "kind_of_order_is_decided_in_this_method": false}, "notes_on_the_results": {"notes": ["In the calculated order, spins are parallel out to 4.01 Å, and opposed in 1/3 of the Eu–Eu pairs at 5.02 Å and in 1/3 at 6.43 Å. The real crystal's pattern can be another.", "It isn't an altermagnet, since a translation takes one spin's atoms to the other's, which makes the two spins' bands the same at every k-point. Of the orders that were searched, the best altermagnet lies 16 meV per Eu higher. That compares the best order of each sort on the structure and k-points of the search's rougher runs, and so leaves out what each gains by relaxing.", "The remaining notes are on the crystal's structure and ground state.", "Learned potentials relaxed some other structures of this formula and put them higher, and DFT didn't calculate them, so one may still be lower.", "The magnetic order is undecided, since the lowest states are too close to rank with confidence.", "Spin–orbit coupling takes the ground state's density of states at the Fermi level from 0.17 to 0.23 per eV per atom."]}}